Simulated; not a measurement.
{"series": "Capture at the levels of Li_Ga–Li_Ga in wurtzite GaN", "what_changes": "the charge", "about": "These values are gathered from the members' own records, and the series may have further members that aren't given here. A pair of members is compared in the methods that have both. The methods disagree on it if two put it in opposite orders, each by more than any stated margin, and it's otherwise too close to tell if one is within that margin. Signs are counted likewise. A percentage is null where the mean size is within the margin. Agreement between methods doesn't show that they're right.", "quantities": [{"quantity": "the level above the valence band, in eV", "methods_and_checks": ["DFT, in supercells of 120 to 224 sites, with the screened hybrid HSE06, r²SCAN with 1/ε∞ of exact exchange (DD-r²SCAN), the middle-range hybrid HISS and plain r²SCAN. Each has its own band edges and its own curves, along the line between the two charges' minima. A small v is a vacancy. HSE06's levels passed their lab check, missing 55 measured ones, mostly in Si, Ge and GaN, by 0.13 eV on average (10% of the gap), while HISS's and r²SCAN's failed it. HSE06's differences within a host missed by 0.14 eV, nearly their own mean size, its only three in oxides were about 0.4 eV too shallow, and no gate oxide or silicon nitride was checked."], "members": [{"member": "(0/-1)", "note": "Its own record has further notes.", "HSE06": 1.3, "DD-r²SCAN": 1.42, "HISS": 1.6, "r²SCAN": 0.71}, {"member": "(-2/-3)", "note": "-2 is never the stable charge. Its own record has further notes.", "HSE06": 1.41, "DD-r²SCAN": 1.69, "HISS": 1.83, "r²SCAN": 0.95}], "agreement": {"margin": 0.03, "all methods": {"on_each_member's_sign": {"disagree": 0}, "on_each_pair's_order": {"disagree": 0}}, "DD-r²SCAN against HSE06": {"on_each_member's_sign": {"disagree": 0}, "on_each_pair's_order": {"disagree": 0}, "mean_absolute_difference_as_percent_of_the_mean_size": 14.8, "mean_absolute_difference_in_changes_between_members_as_percent_of_their_mean_size": 145.5}, "HISS against HSE06": {"on_each_member's_sign": {"disagree": 0}, "on_each_pair's_order": {"disagree": 0}, "mean_difference": 0.36, "mean_absolute_difference_as_percent_of_the_mean_size": 26.6, "mean_absolute_difference_in_changes_between_members_as_percent_of_their_mean_size": 109.1}, "r²SCAN against HSE06": {"on_each_member's_sign": {"disagree": 0}, "on_each_pair's_order": {"disagree": 0}, "mean_difference": -0.525, "mean_absolute_difference_as_percent_of_the_mean_size": 38.7, "mean_absolute_difference_in_changes_between_members_as_percent_of_their_mean_size": 118.2}}}, {"quantity": "the mean of the two charges' relaxation energies, in eV", "methods_and_checks": ["DFT, in supercells of 120 to 224 sites, with the screened hybrid HSE06, r²SCAN with 1/ε∞ of exact exchange (DD-r²SCAN), the middle-range hybrid HISS and plain r²SCAN. Each has its own band edges and its own curves, along the line between the two charges' minima. A small v is a vacancy. These missed their lab check: 20 in HSE06, mostly in GaN, were too large by 0.17 eV on average (53% of their mean), as an offset and not a factor, though changes within a host were good to 28%."], "members": [{"member": "(0/-1)", "note": "Its own record has further notes.", "HSE06": 0.99, "DD-r²SCAN": 1.01, "HISS": 1.13, "r²SCAN": 0.77}, {"member": "(-2/-3)", "note": "-2 is never the stable charge. Its own record has further notes. HSE06's and DD-r²SCAN's rest on an extended curve.", "HSE06": 0.68, "DD-r²SCAN": 0.75, "HISS": 0.87}]}, {"quantity": "the classical barrier to capturing an electron, in eV, where the level is in the gap and the curves give one under 2.5", "methods_and_checks": ["DFT, in supercells of 120 to 224 sites, with the screened hybrid HSE06, r²SCAN with 1/ε∞ of exact exchange (DD-r²SCAN), the middle-range hybrid HISS and plain r²SCAN. Each has its own band edges and its own curves, along the line between the two charges' minima. A small v is a vacancy. These missed their lab check: half of 16 in HSE06 were 0.12 to 2.3 eV where the measured activation energy is under 0.09, so a high one doesn't show that the real capture is slow."], "members": [{"member": "(0/-1)", "note": "Its own record has further notes. DD-r²SCAN's rests on an extended curve."}, {"member": "(-2/-3)", "note": "-2 is never the stable charge. Its own record has further notes. HSE06's, DD-r²SCAN's and r²SCAN's rest on an extended curve."}]}, {"quantity": "the classical barrier to capturing a hole, in eV, where the level is in the gap and the curves give one under 2.5", "methods_and_checks": ["DFT, in supercells of 120 to 224 sites, with the screened hybrid HSE06, r²SCAN with 1/ε∞ of exact exchange (DD-r²SCAN), the middle-range hybrid HISS and plain r²SCAN. Each has its own band edges and its own curves, along the line between the two charges' minima. A small v is a vacancy. These missed their lab check: half of 16 in HSE06 were 0.12 to 2.3 eV where the measured activation energy is under 0.09, so a high one doesn't show that the real capture is slow."], "members": [{"member": "(0/-1)", "note": "Its own record has further notes.", "HSE06": 0.05, "DD-r²SCAN": 0.09, "HISS": 0.07, "r²SCAN": 0.0}, {"member": "(-2/-3)", "note": "-2 is never the stable charge. Its own record has further notes. HSE06's is 0.3 to 0.4, by where the extension begins. DD-r²SCAN's and HISS's rest on an extended curve. In r²SCAN the carrier moves to other atoms on the way to the valence band, and the curves follow it."}]}]}